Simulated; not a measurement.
{"material": "A free film of tetragonal (P4₂/nmc) Hf0.5Zr0.5O2 with (101) faces, 6 layers of cations thick, in a 1×2 cell, at its crystal's own lattice, bare, doped with 1 × (2 La for Hf and 1 O vacancy) in the cell", "series": ["A free film of tetragonal (P4₂/nmc) Hf0.5Zr0.5O2 with (101) faces, 6 layers of cations thick, at its crystal's own lattice, bare, doped with 1 × (2 La for Hf and 1 O vacancy) in the cell. What changes is the cell, in which a larger one dilutes the dopants.", "A free film of a compound in the phase tetragonal (P4₂/nmc) with (101) faces, 6 layers of cations thick, in a 1×2 cell, at its crystal's own lattice, bare, doped with 1 × (2 La for the host's cation and 1 O vacancy) in the cell. What changes is the compound.", "A free film of Hf0.5Zr0.5O2, 6 layers of cations thick, with 8 in each, at its crystal's own lattice, doped with 1 × (2 La for Hf and 1 O vacancy) in the cell. What changes is the phase and its face.", "A free film of tetragonal (P4₂/nmc) Hf0.5Zr0.5O2 with (101) faces, 6 layers of cations thick, in a 1×2 cell, at its crystal's own lattice, bare, doped with 1 × (a dopant's neutral group) in the cell. What changes is the dopant."], "method": "Plane-wave PAW DFT in VASP 6.6.1, with static nuclei and a 600 eV cutoff, on a neutral periodic film of Zr24Hf22La2O95 with 14 Å of vacuum and a dipole correction. It was cut from the crystal's r²SCAN+rVV10 structure (indexed on a cell of 3.580, 3.580 and 5.181 Å at 90.0°, 90.0° and 90.0°), with a face of 7.159 × 14.487 Å at 60.4°. Hf and Zr fill alternate planes, which cross the film. Energies are on a 1×1 k-mesh that is shifted off Γ. Levels are on a 2×1 one with Γ, which can miss a band's edge, and so are HSE06's energies, as differences from r²SCAN+rVV10's. One-shot HSE06 is HSE06's energy and levels on r²SCAN+rVV10's orbitals, without self-consistency. There is no vibrational energy, substrate or electrode. The cell has 48 cation sites, 8 in each layer, so the dopants aren't dilute. At each depth the learned potential PET-MAD, with an electrostatic term of ours, searched their sites and surroundings, from the undoped film's r²SCAN+rVV10 structure. The dopants stay in the named layers of cations, or for an anion beside them, and anything that only balances their charge may lie about a layer further. The middle is only 2 layers under a face's, so it isn't the bulk. It is both central layers, which dopants may share, so the sign of the vacuum's step there can depend on which the search took. A dopant may also take a Zr's place, and that Zr then takes a nearby Hf's in its layer. r²SCAN+rVV10 relaxed the lowest few, with every atom free and steps from PET-MAD, and the other functionals' values are single points on the lowest that keeps the phase, or failing that the lowest. For the solution energy the undoped film takes up 2 cations of hexagonal La2O3 and gives off 2 cations of monoclinic HfO2. By our own mark, a doped film keeps its phase if the bonds of the half of its cations that lie furthest from the dopants are, as vectors, within 0.16 Å of the undoped film's on average.", "known_errors": ["r²SCAN+rVV10's segregation energies, against 4 estimated from annealed surfaces (Y in ZrO2 and Al2O3, Ca in MgO and Mg in Al2O3): 143% off on average (our mark is 50%), and 3 are too large in size; 4 of 4 have the right sign. This missed our marks. Their trends across dopants, and the solution energies, are unchecked.", "The crystals' ionisation energies in HSE06, one-shot or self-consistent, against 9 from photoemission on oxides and GaN: 7% off on average (our mark is 10%), and 3 are too large in size; the changes between them are 71% off (mark 50%), and 24 of 27 go the right way. This missed our marks.", "A search with twice the effort, from another seed, found a lower form, by over 0.05 eV a cell, in 3 of 35 of the dopants' depths that keep their phase. The largest gain was 1.05 eV a cell, or 70% of their mean solution energy.", "In PBEsol, Quantum ESPRESSO's energies for each area differ from VASP's by 1.1% on average, in 82 of our bare films.", "On average over the 306 of our bare Hf0.5Zr0.5O2 films that had both, one-shot HSE06 differs from self-consistent HSE06 by 0.2% in the energy for each area, +0.05 eV (+0.6%) in the ionisation energy and +0.13 eV (+2.4%) in the gap.", "A dopant's own empty level may be further off. One-shot gaps are wider than self-consistent ones by 10% in TiO2, 32% in CeO2, and within 5% of them in our other compounds that had both.", "A doped film often has several nearly tied forms, and which is lowest can change the vacuum's step by 1 eV, or as much as its whole size."], "doubts": ["Some of these results are doubtful; see the notes after them."], "thickness_at_the_crystal's_density_nm": 1.77, "segregation_energy_eV_per_La": {"about": "The film's energy with the dopants there, over that with them in its middle.", "in the top layer": {"r²SCAN+rVV10": -1.7, "r²SCAN": -1.614, "PBEsol": -1.519, "LDA": -1.686, "one-shot HSE06": -1.587, "methods_agree_on_the_sign": "yes"}, "in the second layer": {"r²SCAN+rVV10": -0.609, "r²SCAN": -0.559, "PBEsol": -0.562, "LDA": -0.661, "one-shot HSE06": -0.546, "methods_agree_on_the_sign": "yes"}}, "about_the_edges": "Against the vacuum beside each face. The film's own edges are its last filled and first empty levels, wherever in the film they lie.", "the_undoped_film's_own_edges_eV": {"r²SCAN+rVV10": {"top": {"ionisation_energy": 7.26, "electron_affinity": 2.68}, "bottom": {"ionisation_energy": 7.29, "electron_affinity": 2.72}, "gap": 4.57}, "one-shot HSE06": {"top": {"ionisation_energy": 7.99, "electron_affinity": 2.18}, "bottom": {"ionisation_energy": 8.03, "electron_affinity": 2.21}, "gap": 5.82}}, "about_the_sites": "Coordinations are Hoppe's effective ones, with their weighted bond lengths, and charges are Bader's. A vacancy's place is the undoped film's O site that is left over when the others are paired with the doped film's anions. Those often move so that two or more sites share the vacancy, and another of them, a few Å away, could then as well have been given.", "with_the_dopants": {"in the top layer": {"search": "PET-MAD relaxed 941 starts, of which 65 left the phase, and r²SCAN+rVV10 relaxed 5. Of PET-MAD's starts, 5 came from the forms that like dopants or hosts take. The others ended +0.14, +0.14, +0.14 and +0.14 eV from this one.", "r²SCAN+rVV10_change_in_the_bonds_far_from_them_A": 0.06, "that_change_in_each_layer_from_the_top_A": [0.46, 0.29, 0.15, 0.08, 0.05, 0.05], "solution_energy_eV_per_La": {"r²SCAN+rVV10": -1.516, "r²SCAN": -1.531, "PBEsol": -1.481, "LDA": -1.509, "one-shot HSE06": -1.579, "methods_agree_on_the_sign": "yes"}, "change_from_the_undoped_film_in_the_top's_vacuum_over_the_bottom's_eV": {"r²SCAN+rVV10": -0.67, "r²SCAN": -0.67, "PBEsol": -0.64, "LDA": -0.65}, "the_film's_own_edges_eV": {"r²SCAN+rVV10": {"top": {"ionisation_energy": 6.58, "electron_affinity": 1.98}, "bottom": {"ionisation_energy": 7.29, "electron_affinity": 2.69}, "gap": 4.6}, "one-shot HSE06": {"top": {"ionisation_energy": 7.31, "electron_affinity": 1.48}, "bottom": {"ionisation_energy": 8.02, "electron_affinity": 2.18}, "gap": 5.84}}, "r²SCAN+rVV10_sites": [{"what": "La", "depth_under_the_top_layer_A": -0.21, "coordination": 6.9, "bond_A": 2.457, "bader_charge_e": 2.17}, {"what": "La", "depth_under_the_top_layer_A": -0.09, "distances_to_those_before_A": [7.17], "coordination": 6.8, "bond_A": 2.447, "bader_charge_e": 2.17}, {"what": "O vacancy", "depth_under_the_top_layer_A": 0.75, "distances_to_those_before_A": [4.46, 3.88]}]}, "in the second layer": {"search": "PET-MAD relaxed 821 starts, of which 39 left the phase, and r²SCAN+rVV10 relaxed 3. Of PET-MAD's starts, 6 came from the forms that like dopants or hosts take. The others ended +0.12 and +0.17 eV from this one.", "r²SCAN+rVV10_change_in_the_bonds_far_from_them_A": 0.05, "that_change_in_each_layer_from_the_top_A": [0.49, 0.33, 0.14, 0.06, 0.04, 0.04], "solution_energy_eV_per_La": {"r²SCAN+rVV10": -0.424, "r²SCAN": -0.476, "PBEsol": -0.525, "LDA": -0.485, "one-shot HSE06": -0.538, "methods_agree_on_the_sign": "yes"}, "change_from_the_undoped_film_in_the_top's_vacuum_over_the_bottom's_eV": {"r²SCAN+rVV10": -0.85, "r²SCAN": -0.85, "PBEsol": -0.77, "LDA": -0.77}, "the_film's_own_edges_eV": {"r²SCAN+rVV10": {"top": {"ionisation_energy": 6.41, "electron_affinity": 2.4}, "bottom": {"ionisation_energy": 7.29, "electron_affinity": 3.28}, "gap": 4.01}, "one-shot HSE06": {"top": {"ionisation_energy": 7.15, "electron_affinity": 1.92}, "bottom": {"ionisation_energy": 8.03, "electron_affinity": 2.8}, "gap": 5.22}}, "r²SCAN+rVV10_sites": [{"what": "La", "depth_under_the_top_layer_A": 3.01, "coordination": 7.8, "bond_A": 2.44, "bader_charge_e": 2.15}, {"what": "La", "depth_under_the_top_layer_A": 3.0, "distances_to_those_before_A": [3.65], "coordination": 7.9, "bond_A": 2.429, "bader_charge_e": 2.14}, {"what": "O vacancy", "depth_under_the_top_layer_A": 0.85, "distances_to_those_before_A": [4.14, 4.03]}]}, "in the middle": {"search": "PET-MAD relaxed 1050 starts, of which 609 left the phase, and r²SCAN+rVV10 relaxed 4. Of PET-MAD's starts, 6 came from the forms that like dopants or hosts take. The others ended -0.16 (out of the phase), +0.05 (out of the phase) and +0.18 eV from this one.", "r²SCAN+rVV10_change_in_the_bonds_far_from_them_A": 0.13, "that_change_in_each_layer_from_the_top_A": [0.2, 0.26, 0.38, 0.16, 0.1, 0.1], "solution_energy_eV_per_La": {"r²SCAN+rVV10": 0.185, "r²SCAN": 0.084, "PBEsol": 0.038, "LDA": 0.176, "one-shot HSE06": 0.008, "methods_agree_on_the_sign": "too close to tell"}, "change_from_the_undoped_film_in_the_top's_vacuum_over_the_bottom's_eV": {"r²SCAN+rVV10": 0.0, "r²SCAN": 0.0, "PBEsol": 0.0, "LDA": 0.0}, "the_film's_own_edges_eV": {"r²SCAN+rVV10": {"top": {"ionisation_energy": 7.06, "electron_affinity": 2.94}, "bottom": {"ionisation_energy": 7.1, "electron_affinity": 2.98}, "gap": 4.12}, "one-shot HSE06": {"top": {"ionisation_energy": 7.79, "electron_affinity": 2.44}, "bottom": {"ionisation_energy": 7.83, "electron_affinity": 2.48}, "gap": 5.35}}, "r²SCAN+rVV10_sites": [{"what": "La", "depth_under_the_top_layer_A": 6.03, "coordination": 8.0, "bond_A": 2.431, "bader_charge_e": 2.16}, {"what": "La", "depth_under_the_top_layer_A": 6.01, "distances_to_those_before_A": [7.22], "coordination": 7.9, "bond_A": 2.419, "bader_charge_e": 2.15}, {"what": "O vacancy", "depth_under_the_top_layer_A": 5.51, "distances_to_those_before_A": [4.21, 4.13]}]}}, "r²SCAN+rVV10_structure_with_the_dopants_in_the_top_layer": {"cell_A": [[7.159, 0.0, 0.0], [7.159, 12.594, 0.0], [0.0, 0.0, 30.9]], "fractional_positions": {"O": "0.1700 0.1550 0.7741; 0.6516 0.1088 0.7670; 0.1117 0.6336 0.7621; 0.6521 0.8842 0.7598; 0.0731 0.8844 0.7543; 0.6602 0.3899 0.7540; 0.6579 0.5964 0.7537; 0.0678 0.3938 0.7528; 0.2678 0.9891 0.7136; 0.2797 0.4723 0.7122; 0.8271 0.1947 0.7106; 0.2876 0.7007 0.7054; 0.8057 0.7032 0.7049; 0.3094 0.1874 0.7038; 0.7166 0.9979 0.7004; 0.9354 0.3188 0.6706; 0.5126 0.5139 0.6676; 0.9582 0.5205 0.6666; 0.4516 0.3033 0.6661; 0.9382 0.8149 0.6653; 0.4378 0.8111 0.6622; 0.9661 0.0355 0.6568; 0.4471 0.0422 0.6393; 0.1218 0.6314 0.6291; 0.6082 0.6370 0.6208; 0.6187 0.1488 0.6149; 0.0727 0.1661 0.6139; 0.1403 0.3657 0.6099; 0.6421 0.3608 0.6095; 0.1257 0.8646 0.6081; 0.6522 0.8571 0.6073; 0.2843 0.4754 0.5724; 0.2647 0.9788 0.5704; 0.7781 0.4727 0.5688; 0.8283 0.6771 0.5674; 0.7695 0.9775 0.5662; 0.3061 0.6886 0.5657; 0.3059 0.1994 0.5604; 0.7950 0.2038 0.5516; 0.4509 0.8026 0.5281; 0.9420 0.8026 0.5251; 0.9463 0.3129 0.5202; 0.4296 0.3169 0.5193; 0.4768 0.5262 0.5131; 0.9861 0.5227 0.5128; 0.4624 0.0281 0.5126; 0.9770 0.0237 0.5120; 0.6187 0.6389 0.4762; 0.1171 0.6375 0.4747; 0.1047 0.1407 0.4736; 0.6045 0.1406 0.4735; 0.1552 0.8471 0.4698; 0.6426 0.8551 0.4682; 0.6431 0.3601 0.4648; 0.1390 0.3618 0.4608; 0.7838 0.9671 0.4302; 0.2756 0.9681 0.4288; 0.2836 0.4732 0.4259; 0.7758 0.4762 0.4256; 0.8178 0.6881 0.4181; 0.3229 0.6869 0.4176; 0.8039 0.1901 0.4170; 0.3061 0.1869 0.4167; 0.9564 0.7999 0.3801; 0.4597 0.8000 0.3794; 0.9404 0.3026 0.3781; 0.4418 0.3017 0.3781; 0.4849 0.0138 0.3731; 0.9739 0.0208 0.3718; 0.9830 0.5237 0.3698; 0.4813 0.5227 0.3684; 0.1109 0.1310 0.3328; 0.6024 0.1323 0.3317; 0.6284 0.6347 0.3306; 0.1269 0.6360 0.3302; 0.1571 0.8516 0.3236; 0.1363 0.3547 0.3223; 0.6658 0.8505 0.3219; 0.6360 0.3508 0.3211; 0.3002 0.9618 0.2866; 0.7716 0.4646 0.2849; 0.8052 0.9650 0.2848; 0.2681 0.4664 0.2839; 0.8119 0.1759 0.2783; 0.2973 0.1859 0.2780; 0.3316 0.6853 0.2768; 0.8337 0.6814 0.2763; 0.4438 0.2933 0.2362; 0.9376 0.2952 0.2354; 0.9703 0.7951 0.2354; 0.4728 0.7951 0.2353; 0.5007 0.0180 0.2296; 0.4602 0.5179 0.2272; 0.0275 0.0117 0.2261; 0.9537 0.5140 0.2259", "Hf": "0.4498 0.0510 0.7431; 0.9658 0.5502 0.7325; 0.7865 0.2158 0.6436; 0.2803 0.7187 0.6379; 0.2987 0.2096 0.6374; 0.7852 0.7121 0.6369; 0.1267 0.3766 0.5429; 0.6271 0.3744 0.5415; 0.1209 0.8774 0.5408; 0.6189 0.8820 0.5408; 0.4644 0.5392 0.4467; 0.9669 0.5378 0.4463; 0.9539 0.0441 0.4459; 0.4570 0.0402 0.4454; 0.8110 0.7021 0.3508; 0.3119 0.7015 0.3507; 0.2803 0.2070 0.3501; 0.7858 0.2030 0.3495; 0.1494 0.8684 0.2564; 0.6486 0.8677 0.2560; 0.1124 0.3698 0.2555; 0.6149 0.3712 0.2550", "La": "0.4617 0.2940 0.7429; 0.4514 0.7991 0.7390", "Zr": "0.9817 0.2831 0.7370; 0.4427 0.5477 0.7336; 0.9532 0.7897 0.7315; 0.9248 0.0360 0.7279; 0.2989 0.4560 0.6410; 0.2855 0.9617 0.6377; 0.7956 0.4569 0.6342; 0.7790 0.9638 0.6340; 0.6217 0.6267 0.5431; 0.1222 0.1292 0.5421; 0.1305 0.6211 0.5412; 0.6235 0.1288 0.5408; 0.9605 0.7882 0.4473; 0.4648 0.7860 0.4463; 0.9629 0.2892 0.4460; 0.4614 0.2911 0.4457; 0.2939 0.9514 0.3529; 0.8020 0.4538 0.3516; 0.7996 0.9491 0.3513; 0.3027 0.4519 0.3505; 0.6061 0.1168 0.2596; 0.1595 0.6170 0.2580; 0.1206 0.1088 0.2580; 0.6607 0.6135 0.2573"}}, "notes_on_the_results": {"doubts": ["The film with the dopants in the middle is only metastable. Another, in which the bonds far from them change by 0.25 Å, lies 0.16 eV a cell lower in r²SCAN+rVV10. No barrier towards the lower film was calculated, so this one may only rest on a shoulder on the way there.", "The undoped film may have such a lower form too, whether or not its own record has found one, so this doesn't show that the dopants cause it."]}, "run_times": ["a crystal's r²SCAN+rVV10 relaxation in VASP, with steps from PET-MAD, 2 runs (12 atoms): 246 to 473 s each on 16 vCPUs (AMD EPYC).", "a search of the faces with the learned potential PET-MAD, 4 runs (72 to 144 atoms): 333 to 1,650 s each on 16 vCPUs (AMD EPYC, Intel Xeon).", "a film's r²SCAN+rVV10 relaxation in VASP, with steps from PET-MAD, 3 runs (72 atoms): 1,359 to 1,833 s each on 16 vCPUs (AMD EPYC).", "a film's r²SCAN+rVV10 relaxation in VASP, with steps from PET-MAD, 33 runs (143 to 144 atoms): 960 to 5,610 s each on 32 vCPUs (AMD EPYC, Intel Xeon).", "a search of the dopants' sites with the learned potential PET-MAD, 12 runs (143 atoms): 774 to 2,133 s each on 32 vCPUs (AMD EPYC, Intel Xeon).", "a search of the dopants' sites with the learned potential PET-MAD, 5 runs (143 atoms): 48 to 535 s each on 8 vCPUs (AMD EPYC, Intel Xeon).", "a film's single points in VASP, in r²SCAN+rVV10, r²SCAN, PBEsol and the LDA, with Bader's charges by critic2, 4 runs (143 to 144 atoms): 3,835 to 7,140 s each on 32 vCPUs (AMD EPYC, Intel Xeon).", "a film's one-shot HSE06 single point in VASP, after one in r²SCAN+rVV10, 4 runs (143 to 144 atoms): 3,835 to 10,928 s each on 32 vCPUs (AMD EPYC, Intel Xeon).", "a crystal's single points in VASP, in r²SCAN+rVV10, r²SCAN, PBEsol and the LDA, with Bader's charges by critic2, 2 runs (5 to 24 atoms): 186 to 556 s each on 8 vCPUs (AMD EPYC, Intel Xeon).", "a crystal's one-shot HSE06 single point in VASP, after one in r²SCAN+rVV10 (24 atoms): 229 s on 16 vCPUs (Intel Xeon).", "a crystal's r²SCAN+rVV10 relaxation in VASP, with steps from PET-MAD (5 atoms): 461 s on 8 vCPUs (AMD EPYC).", "a crystal's one-shot HSE06 single point in VASP, after one in r²SCAN+rVV10, 2 runs (5 to 12 atoms): 135 to 155 s each on 8 vCPUs (AMD EPYC).", "a crystal's single points in VASP, in r²SCAN+rVV10, r²SCAN, PBEsol and the LDA, with Bader's charges by critic2 (12 atoms): 176 s on 16 vCPUs (AMD EPYC)."]}